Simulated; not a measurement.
{"formula": "Ag2InGeSe4", "space_group": "Pmn2_1", "property": "band gap", "method": {"name": "HSE06, without phonons or spin–orbit coupling, but for the values that name the coupling", "program": "dft", "known_error": "In our tests HSE06 closed several narrow gaps, of up to 0.3 eV, and an optical one of 0.75 eV. A zero can also be false where the real crystal has a lower symmetry."}, "notes": ["The calculation keeps the crystal's symmetry, so it could miss a gap that needs orbitals or charges to order, or atoms to pair."], "structure": {"cell": {"a": 8.957, "b": 7.06, "c": 6.717}, "sites": [["Ag", "4b", 0.2518, 0.188, 0], ["In", "2a", 0, 0.6645, 0.0144], ["Ge", "2a", 0, 0.3199, 0.5145], ["Se", "2a", 0, 0.3161, 0.1496], ["Se", "2a", 0, 0.6491, 0.6187], ["Se", "4b", 0.2437, 0.1775, 0.6085]], "relaxed_in": "r²SCAN+rVV10", "starting_structure": "a calculated one from the Alexandria database"}, "values": {"band_gap_eV": 0.0, "band_gap_with_spin_orbit_eV": 0.0}, "ground_state": {"method": "r²SCAN+rVV10", "program": "dft", "energy_above_hull_meV_per_atom": 96, "band_gap_eV": 0.0, "magnetic_order": "none"}, "notes_on_the_results": {"notes": ["When HSE06 is made self-consistent with spin–orbit coupling, there is still no gap."]}, "run_times": {"this_property": ["HSE06 single point with band energies (16 atoms, 32 k-points, bands at 6 k-points): 59 s on 32 vCPUs (AMD EPYC).", "HSE06 single point (16 atoms, 32 k-points): 32 s on 32 vCPUs (AMD EPYC).", "r²SCAN+SOC single point with band energies (16 atoms, 72 k-points, with a search for the band edges over many further k-points): 87 s on 16 vCPUs (AMD EPYC).", "HSE06+SOC single point with band energies (16 atoms, 32 k-points, bands at 1 k-point): 16 min on 8 vCPUs (AMD EPYC).", "r²SCAN single point (16 atoms, 24 k-points): 16 s on 4 vCPUs (AMD EPYC).", "r²SCAN single point (16 atoms, 200 k-points): 22 s on 16 vCPUs (AMD EPYC).", "r²SCAN single point with band energies (16 atoms, 120 k-points, bands at 116 k-points): 42 s on 16 vCPUs (AMD EPYC).", "Together these used 3.7 vCPU-hours."]}}